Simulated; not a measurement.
{"formula": "Ru4Si3", "space_group": "Pnma", "property": "relaxed structure and formation energy", "method": {"name": "r²SCAN", "program": "dft", "known_error": "On alloys and other crystals with few anions or none in our tests, it missed measured formation enthalpies by 0.05 eV per atom and volumes by 1.5% on average."}, "notes": ["A learned potential took the relaxation's first steps, and DFT finished it. No distortion of lower symmetry was looked for, except any that an order of spins or orbitals brings, so the crystal may be unstable against one.", "The hull is built from a list of measured and predicted phases of these elements, in the same method. Most of those were relaxed by a learned potential and then loosely by DFT, which in a few left the potential's cell as it was.", "In our tests the cohesive energies of 22 transition metals missed by 0.4 eV per atom on average, and a compound carries its elements' errors in proportion.", "The states at the Fermi level are averaged over about 0.1 eV.", "A label such as Ru1 counts that element's sites, in the structure's order.", "The formation energy is relative to hcp Ru and diamond Si.", "Our list of phases has no other structure of this formula, so none was compared."], "values": {"formation_energy_eV_per_atom": -0.555, "energy_above_hull_meV_per_atom": 11, "cohesive_energy_eV_per_atom": 6.15, "band_gap_eV": 0.0, "states_at_fermi_level_per_eV_per_atom": 0.39, "unenhanced_sommerfeld_coefficient_mJ_per_K2_per_mol_of_atoms": 0.92, "density_g_per_cm3": 9.13, "volume_Å3_per_atom": 12.69, "magnetic_order": "none", "dimensions_of_bonding": 3, "is_polar": false, "nearest_neighbours_Å": {"Ru–Si": 2.39}, "neighbours": {"Ru1": "7 Si at 2.50 to 2.62 Å and 7 Ru at 2.82 to 2.91 Å", "Ru2": "8 Si at 2.44 to 2.95 Å and 6 Ru (3 at 2.87 and 3 at 2.91 Å)", "Ru3": "6 Si at 2.39 to 2.81 Å and 7 Ru at 2.81 to 2.88 Å", "Ru4": "5 Si (1 at 2.41, 2 at 2.44 and 2 at 2.77 Å) and 8 Ru at 2.63 to 2.86 Å", "Si1": "8 Ru at 2.39 to 2.62 Å", "Si2": "8 Ru at 2.44 to 2.71 Å and 2 Si at 2.79 Å", "Si3": "10 Ru at 2.44 to 2.95 Å"}, "lowest_mixture_of_other_formulas": [{"formula": "RuSi", "space_group": "P2_13", "share_of_atoms": 0.857, "formation_energy_eV_per_atom": -0.66, "structure_is_from": "the Materials Project"}, {"formula": "Ru", "share_of_atoms": 0.143}], "energy_above_that_mixture_meV_per_atom": 11}, "structure": {"cell": {"a": 5.177, "b": 4.008, "c": 17.13}, "sites": [["Ru", "4c", 0.0094, 0.25, 0.1067], ["Ru", "4c", 0.1733, 0.25, 0.5294], ["Ru", "4c", 0.3414, 0.25, 0.8361], ["Ru", "4c", 0.346, 0.25, 0.2358], ["Si", "4c", 0.0042, 0.25, 0.3965], ["Si", "4c", 0.1506, 0.25, 0.9663], ["Si", "4c", 0.377, 0.25, 0.69]], "relaxed_in": "r²SCAN", "before_relaxation": {"source": "a calculated one from the Materials Project", "space_group": "Pnma", "cell": {"a": 5.184, "b": 4.013, "c": 17.134}, "sites": [["Ru", "4c", 0.009, 0.25, 0.1067], ["Ru", "4c", 0.1734, 0.25, 0.5296], ["Ru", "4c", 0.3412, 0.25, 0.8359], ["Ru", "4c", 0.346, 0.25, 0.2359], ["Si", "4c", 0.0052, 0.25, 0.3965], ["Si", "4c", 0.1509, 0.25, 0.9663], ["Si", "4c", 0.3762, 0.25, 0.6897]]}}, "notes_on_the_results": {"notes": ["The relaxed crystal is itself among the listed phases, one from the Materials Project, and the Materials Project or the COD lists a sample in its space group.", "No lower state came from starting with parallel spins."]}, "run_times": {"relaxation_and_ground_state": ["r²SCAN single point (28 atoms, 24 k-points, spin-polarised): 42 s on 4 vCPUs (AMD EPYC).", "r²SCAN single point, 4 runs (28 atoms): from 9 s (96 k-points, light settings) to 72 s (96 k-points, spin-polarised, light settings) on 16 vCPUs (AMD EPYC), summing to 2.4 min.", "r²SCAN relaxation (28 atoms, 120 k-points, 9 steps): 2.1 min on 16 vCPUs (AMD EPYC).", "r²SCAN single point with band energies (28 atoms, 140 k-points, bands at 150 k-points): 70 s on 16 vCPUs (Intel Xeon).", "Together these used 93 vCPU-minutes."]}}